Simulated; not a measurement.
{"formula": "BaCaCuF7", "space_group": "P2_1/c", "property": "magnetic ground state among collinear orders", "method": {"name": "r²SCAN", "program": "dft", "known_error": "On insulators without a U in our tests, it told rightly whether a magnet has a net moment or is an antiferromagnet in 124 of 135, missed measured ordered moments by 0.4 μB on average, and gave an order to 9 of 22 that really have none. Its competing phases and elements may have used any of our builds. Put on one zero, their energies agreed within 0.13 meV per atom in nine of ten, but about one magnetic run in fifty ended in another state."}, "notes": ["The moments are spins alone, and a site's is that within a sphere whose radius is about 0.4 of its atom's shortest bond.", "A label such as F1 counts that element's sites, in the structure's order."], "caution": "Some of these results are doubtful; see the notes after them.", "values": {"magnetic_order": "antiferromagnetic", "kind_of_order_is_decided_in_this_method": true, "net_moment_μB_per_formula_unit": 0.0, "site_moments_μB": {"Cu": [1.21, -1.21], "F1": [0.13, -0.13], "F3": [0.12, -0.12], "F4": [0.14, -0.14], "F5": [0.12, -0.12], "F6": [0.12, -0.12], "F7": [0.12, -0.12]}, "list_of_orders": [{"order": "the ground state's order (spins opposed in none of the Cu–Cu pairs at 5.12 Å and 1/3 at 5.48 Å)", "energy_meV_per_magnetic_atom": -1.4}, {"order": "spins opposed in none of the Cu–Cu pairs at 5.12 Å and all at 5.48 Å", "energy_meV_per_magnetic_atom": -1.0}, {"order": "spins opposed in none of the Cu–Cu pairs at 5.12 Å and 2/3 at 5.48 Å", "energy_meV_per_magnetic_atom": -0.7}, {"order": "spins opposed in half of the Cu–Cu pairs at 5.12 Å and 1/3 at 5.48 Å", "energy_meV_per_magnetic_atom": -0.7}, {"order": "spins opposed in all of the Cu–Cu pairs at 5.12 Å and 1/3 at 5.48 Å", "energy_meV_per_magnetic_atom": -0.5}, {"order": "parallel spins", "energy_meV_per_magnetic_atom": 0}]}, "structure": {"cell": {"a": 5.482, "b": 10.864, "c": 9.375, "beta": 92.11}, "sites": [["Ba", "4e", 0.2319, 0.1527, 0.4809], ["Ca", "4e", 0.225, 0.5769, 0.3621], ["Cu", "4e", 0.3085, 0.655, 0.6974], ["F", "4e", 0.0305, 0.7321, 0.7739], ["F", "4e", 0.1124, 0.5268, 0.1438], ["F", "4e", 0.1424, 0.5214, 0.6087], ["F", "4e", 0.2294, 0.7406, 0.5275], ["F", "4e", 0.3995, 0.5562, 0.8534], ["F", "4e", 0.4134, 0.1048, 0.9055], ["F", "4e", 0.5036, 0.7126, 0.2718]], "relaxed_in": "r²SCAN", "starting_structure": "a calculated one from the Alexandria database"}, "ground_state": {"method": "r²SCAN", "program": "dft", "energy_above_hull_meV_per_atom": 16}, "notes_on_the_results": {"notes": ["By their coarse meshes of k-points, the list's energies can be several meV off.", "Spins are parallel out to 5.12 Å, and opposed in 1/3 of the Cu–Cu pairs at 5.48 Å and in all at 5.89 Å. The spins form alternating (100) layers, 2.1 to 3.4 Å apart.", "This is the lowest state found from 14 collinear starts. The list's distances and energies, per Cu, are from rougher runs with fewer k-points, on the structure relaxed from parallel spins. With the full k-points, and relaxed only where that promised a gain, this state lies 1.4 meV per Cu below parallel spins. Relaxing this order promised next to no gain, so its structure is the one to which the parallel start relaxed. The list leaves out further states, from −0.4 up.", "Without a U, the gap in r²SCAN of a compound with moments on an open d shell can be several times too narrow."]}}